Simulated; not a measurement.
{"formula": "Sr2V3O8", "space_group": "C2/m", "property": "lattice thermal conductivity", "of": {"temperature_K": 600}, "method": {"name": "the phonons' Boltzmann equation with three-phonon, four-phonon and isotope scattering but none by spins, and wave-like tunnelling between branches, on forces from r²SCAN+U", "program": "The DFT code, phono3py 4.13 and FourPhonon 1.3, with our own scripts for the force constants", "known_error": "In our tests near 300 K, some in PBEsol, crystals that were too anharmonic for this method or had imaginary modes came out at 0.3 to 4 times the measured value."}, "notes": ["The crystal is taken as perfectly ordered, and any mixing of its elements on one kind of site, as in a solid solution, would usually lower the conductivity, and greatly if their masses differ widely.", "The forces are those of the ferromagnetic state that was calculated, at 0 K. Heat that the spins carry is left out, and so is their scattering of phonons. That scattering would lower the lattice's part, above all where the spins are disordered. In our test at 300 K, MnF₂, MnO and MnTe, and NiO and Fe₂O₃ with a U, came out at 0.7 to 1.4 times their measured conductivities, but Cr₂O₃ at 3.4 times.", "An element's sites are numbered in the order in which the structure lists them.", "Wavevectors q are in the reciprocal axes of the conventional cell.", "The remaining notes are on the crystal's structure and ground state.", "r²SCAN+U can choose the wrong magnetic order, or give one to a crystal that really has none.", "A U can give moments to a compound with one d electron that really has none, as it does the metal SrVO₃, and VO₂, whose ions really pair."], "caution": "Some of these results are doubtful; see the notes after them.", "values": {"conductivity_W_per_m_K": null}, "structure": {"cell": {"a": 11.706, "b": 6.298, "c": 4.934, "beta": 110.93}, "sites": [["Sr", "4i", 0.2774, 0, 0.8377], ["V", "2a", 0, 0, 0], ["V", "4h", 0, 0.2707, 0.5], ["O", "4i", 0.096, 0, 0.3867], ["O", "4i", 0.3999, 0, 0.5292], ["O", "8j", 0.0959, 0.2153, 0.8792]], "relaxed_in": "r²SCAN+U (U = 1 eV on V)", "starting_structure": "a guess, made by putting other elements into another crystal's structure, and relaxing or resizing it with learned potentials"}, "ground_state": {"method": "r²SCAN+U", "program": "dft", "energy_above_hull_meV_per_atom": 71, "magnetic_order": "ferromagnetic", "kind_of_order_is_decided_in_this_method": false}, "notes_on_the_results": {"notes": ["The conductivity isn't settled, since at 600 K the calculated widths of its phonons are on average 17.8% of their frequencies, counting none as over 100%, and we trust this perturbation theory only up to 8%. The fitted force constants give no imaginary phonon.", "The solution itself came to 1.53 W/(m K), as a mean over directions. That and the figures below may be far off, and count as no values. In our tests, crystals that were too anharmonic mostly came out at 0.4 to 0.9 times their measured conductivities, but CuI at 4 times. The force constants were fitted to the forces in 108 randomly displaced supercells, with Born charges found by perturbation theory with PBEsol+U, on the crystal as relaxed in that, with a U of 2.4 eV on V.", "By direction, the solution came to 1.35 W/(m K) along a, 1.40 along b and 1.75 along c, and its principal values are 1.34, 1.40 and 1.83. The lowest lies 3° from a.", "The heat capacity is 2.94 MJ/(m³ K). In displacements as large as classical thermal motion's, the cubic forces are 21% of the harmonic ones. The strongest bonds set that figure, which says little of a loosely held atom. Over all the modes, most of which carry little heat, the phonons' widths are on average 17.8% of their frequencies. Four-phonon collisions make 20% of the scattering of those that carry the heat.", "Half of the heat is carried by phonons below 71 cm⁻¹, and nine tenths below 433, in a spectrum that reaches 784. Half is carried by free paths of over 3.4 nm, in modes that hold 0.57% of the heat capacity. Half is carried by phonons that are faster than 3.3 km/s, and half by those that live longer than 1.0 ps. These medians follow whichever modes still carry the heat, so more scattering can raise them.", "By frequency, in steps of 100 cm⁻¹ from zero, the shares of the heat are 67, 13, 6, 4, 2, 4 and 3%, with 2% above 700. By branch, counted from the lowest at each wavevector, the first 6 carry 15, 22, 32, 1, 1 and 1%, and the other 33 together 27%.", "These are the 8 modes with the largest shares of the heat on this mesh of 630 wavevectors, each with its number of equivalent wavevectors, its frequency, speed and lifetime, and their joint share: branch 3 at q = (1/5, 0, 0), ×2, 40 cm⁻¹, 6.5 km/s, 21 ps, 14.0%; branch 2 at q = (0, 1/7, 1/9), ×4, 36 cm⁻¹, 3.4 km/s, 7.5 ps, 3.1%; branch 1 at q = (1/5, 0, 0), ×2, 19 cm⁻¹, 3.0 km/s, 21 ps, 3.0%; branch 3 at q = (0, 0, 1/9), ×2, 55 cm⁻¹, 6.3 km/s, 3.0 ps, 2.4%; branch 3 at q = (2/5, 0, 0), ×2, 78 cm⁻¹, 6.0 km/s, 4.1 ps, 2.0%; branch 2 at q = (1/5, 0, −1/9), ×2, 27 cm⁻¹, 3.3 km/s, 7.7 ps, 1.8%; branch 3 at q = (1/5, 1/7, 0), ×4, 60 cm⁻¹, 6.1 km/s, 1.3 ps, 1.7%; branch 3 at q = (1/5, 0, −1/9), ×2, 55 cm⁻¹, 6.3 km/s, 2.0 ps, 1.6%. The modes nearest Γ also stand for the longer waves that the mesh misses, so their shares, and those of the lowest frequencies, depend on the mesh. The four-phonon rates are sampled at random, so the lifetime and share of a mode that is scattered mostly that way can be far off.", "It would be 15% higher without four-phonon scattering, the same with one isotope of each element, and the same by relaxation times, which treat every collision as resisting the flow. Tunnelling between modes gives 54% of it, or 0.82 W/(m K), which is left out of the shares of the heat above. Our own correction for the longest sound waves, which phono3py's mesh samples poorly, gives 6% of the conductivity. In grains of 100 nm, whose walls scatter every phonon, it is 1.42 W/(m K), or 93% as much. Of the heat in those grains, tunnelling aside, half is carried below 78 cm⁻¹ and nine tenths below 515, and the lowest three branches carry 64%. With the bulk crystal's tunnelling, the conductivity within such a grain is 1.13 W/(m K) along a, 1.39 along b and 1.69 along c. Tunnelling isn't calculated again for the mean values without four-phonon scattering, with one isotope of each element and in grains, but is held at 0.82 W/(m K).", "By the fitted force constants, the lowest optical mode at Γ is 120 cm⁻¹, with 49% of its kinetic energy on V (49% on V2) and 47% on O (38% on O1); and the lowest mode of the waves that double the cell, at q = (1/2, 1/2, 1/2), is 49 cm⁻¹, with 41% of its kinetic energy on Sr, 36% on V (20% on V2 and 16% on V1) and 23% on O (12% on O2 and 10% on O3).", "At 600 K its phonons are strongly damped. Heat then also shifts their frequencies, which is left out, and can change the value by a third or more.", "Its harmonic spectrum, by frozen waves, leaves it unsettled whether any mode is imaginary. The lowest came out at 14i cm⁻¹ at q = (0, 0, 1/2).", "The remaining notes are on the crystal's structure and ground state.", "The magnetic order is undecided, since the lowest states are too close to rank with confidence.", "The gap depends on the order: in r²SCAN+U and on the same k-points, another state, with opposed spins and no net moment, has a gap that is 0.06 eV wider."]}, "run_times": {"this_property": ["Drawing of randomly displaced supercells: 3 s on 4 vCPUs (AMD EPYC).", "r²SCAN+U single point, 112 runs (spin-polarised): from 19 s (39 atoms, 12 k-points) to 93 s (65 atoms, 16 k-points) on 16 vCPUs, summing to 83 min.", "PBEsol+U single point, 4 runs (13 atoms, spin-polarised): from 8 s (32 k-points, light settings) to 11 s (60 k-points) on 4 vCPUs (AMD EPYC), summing to 37 s.", "PBEsol+U single point (13 atoms, 240 k-points, spin-polarised): 12 s on 16 vCPUs (AMD EPYC).", "PBEsol+U search for the lowest filling of the orbitals, 2 runs (13 atoms, 16 k-points, spin-polarised, light settings): 5 to 28 s each on 4 vCPUs (AMD EPYC).", "PBEsol+U relaxation (13 atoms, 60 k-points, spin-polarised, 7 steps): 9 s on 16 vCPUs (AMD EPYC).", "PBEsol+U single point with band energies, 3 runs (13 atoms, 240 k-points, spin-polarised): from 10 s (bands at 20 k-points) to 18 s (bands at 41 k-points) on 16 vCPUs (AMD EPYC), summing to 46 s.", "PBEsol+U DFPT permittivity and Born charges with their ground state (13 atoms, 135 k-points, 240-point k-mesh for the field's response in a reduced basis, 840-point k-mesh for the sum of the electric susceptibility, spin-polarised): 8.1 min on 16 vCPUs (AMD EPYC).", "phono3py and FourPhonon, phonon Boltzmann transport with three-phonon scattering and randomly sampled four-phonon processes, after a fit of force constants to given forces (13 atoms, 630 three-phonon q-points): 6.5 min on 16 vCPUs (AMD EPYC).", "Together these used 26 vCPU-hours."]}}